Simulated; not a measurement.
{"formula": "C2H3Cl3", "space_group": "Pnma", "property": "spin–orbit splittings at the band edges", "method": {"name": "r²SCAN with spin–orbit coupling", "program": "dft", "known_error": "In our tests on 11 semiconductors with no atom heavier than tellurium, r²SCAN's split-off energies were typically 5% under the measured ones (in Carrier and Wei, arXiv:cond-mat/0403409), while its gaps are usually too narrow, and its spin splittings have had only one test against measurement (Sakano et al., arXiv:1205.3005)."}, "notes": ["The bands, and so the gap, were made self-consistent with spin–orbit coupling, with no atom moved.", "The crystal has an inversion, which with time reversal keeps every level twofold, so no band's spins are split.", "Coordinates of k are in the reciprocal axes of the conventional cell.", "The remaining notes are on the crystal's structure and ground state.", "In a crystal of molecules, the gap in r²SCAN+rVV10 was typically 35 to 45% narrower than by G₀W₀ in our tests."], "values": {"r²SCAN_gap_without_the_coupling_eV": 4.91, "r²SCAN_gap_with_the_coupling_eV": 4.91, "valence_top_at": "near k = (0, 0, 0.42)", "conduction_bottom_at": "near k = (0, 0, 0.33)", "valence_spin_splitting_meV": 0, "valence_spin_splitting_coefficient_α_eV_Å": 0, "conduction_spin_splitting_meV": 0, "conduction_spin_splitting_coefficient_α_eV_Å": 0}, "structure": {"cell": {"a": 11.261, "b": 7.701, "c": 5.705}, "sites": [["C", "4c", 0.0479, 0.25, 0.2228], ["C", "4c", 0.4163, 0.25, 0.3198], ["H", "4c", 0.0645, 0.25, 0.4111], ["H", "8d", 0.0871, 0.1344, 0.1446], ["Cl", "4c", 0.3851, 0.25, 0.6277], ["Cl", "8d", 0.1513, 0.5616, 0.6933]], "relaxed_in": "r²SCAN+rVV10", "starting_structure": "a measured one from the Crystallography Open Database"}, "ground_state": {"method": "r²SCAN+rVV10", "program": "dft", "energy_above_hull_meV_per_atom": 167, "magnetic_order": "none"}, "notes_on_the_results": {"notes": ["Without the coupling, neither edge is a threefold level that lies clear of the other bands, so no split-off energy is given.", "The remaining notes are on the crystal's structure and ground state.", "Its volume ends 9% smaller than in the measured structure from which it began. The calculation leaves out thermal and zero-point expansion.", "Another structure of this formula, a measured one (COD 7103362) in space group P2_1/c, made of separate C₂H₃Cl₃ molecules whose atoms are bonded differently, lies 22 meV per atom below the crystal."]}, "run_times": {"this_property": ["r²SCAN single point (32 atoms, 16 k-points): 13 s on 4 vCPUs (Intel Xeon).", "r²SCAN single point (32 atoms, 80 k-points): 17 s on 16 vCPUs (Intel Xeon).", "r²SCAN single point with band energies, 3 runs (32 atoms, 16 k-points): from 10 s (bands at 17 k-points) to 17 s (bands at 38 k-points) on 16 vCPUs, summing to 38 s.", "r²SCAN+SOC single point with band energies (32 atoms, 16 k-points, with a search for the band edges over many further k-points): 13 s on 16 vCPUs (AMD EPYC).", "Together these used 19 vCPU-minutes."]}}